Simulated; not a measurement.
{"film": "amorphous CaMgSi₂O₆", "guest": "Na", "charge": "+1", "method": "Plane-wave PAW DFT in our DFT code, at Γ, in fixed periodic cells with one added atom of the guest. Many starts were proposed by a learned potential, and r²SCAN found every structure here, with a cutoff of 330 eV, coarse grids and a held total spin. Energies are single points at those structures, with a free spin and the program's search for lower electronic states, in r²SCAN, r²SCAN+rVV10 and PBEsol at 570 eV, and in HSE06 and DD-PBE0 at 510 eV. (The cutoffs are smooth, and the program's warnings quote their upper ends, 10% higher.) Another method may prefer another site, spin or path than r²SCAN's. DD-PBE0 is PBE0 with 1/ε∞ of exact exchange, here 0.38. A full shell with a wide gap was tested for a magnetic state only in r²SCAN. There is no spin–orbit coupling, and no thermal or zero-point term. A cell's highest filled and lowest empty Kohn–Sham levels are given where they lie at the guest, shifted for its images, which can put them outside the gap.", "cells": "The film is modelled by 6 periodic cells, with no surface, which were chosen from 8 for a low energy, a wide gap and few dangling bonds. First the learned potential PET-MAD-S 1.6 quenched them from the melt at a median rate of about 70 K/ps, with springs to keep hot anions from pairing. r²SCAN, in an earlier build of our DFT code, then aged each by keeping whichever of over 100 local disturbances lowered it, and r²SCAN+rVV10 relaxed it to zero stress. This record uses 2 of them.", "check_against_measurements": "This film and charge haven't been checked. In the method's main check, which it missed, singly charged ions' barriers in SiO₂ and As₂Se₃ were about a quarter too low. Six looser comparisons were from 56% too low to 31% too high, and four disputed or doubtful measurements were missed by factors of 2 to 9.", "known_errors": "Cells' barriers scatter by a median 21% of their mean. A missed chain leaves a barrier too high, and a missed site too low. Searched twice as hard from another seed, 11 barriers under 2.8 eV moved by a mean of 7% (37% at worst). Higher ones are usually too high: 11 moved by a mean of 12% (39% at worst), mostly downwards. The RPA, at r²SCAN's structures, differed from 113 full shells' barriers by a mean of 4%, and VASP's r²SCAN from 14 barriers by 1%. In cells four times as large, 9 barriers at charge +1 moved by a mean of 1.4%, and 3 other saddles weren't found again. Real films have rarer and deeper traps, and other defects, than a few small cells do.", "film_alone": {"atoms_in_a_cell": {"Ca": 11, "Mg": 11, "O": 66, "Si": 22}, "density_g_per_cm3": 2.88, "r²SCAN_permittivity_at_Γ_as_a_median_of_three_cells": {"static": 7.91, "optical": 2.63}, "gap_at_Γ_eV": {"r²SCAN": 4.8, "r²SCAN+rVV10": 4.7, "PBEsol": 4.13, "HSE06": 5.9, "DD-PBE0": 7.95}}, "definitions": "A cell's barrier is the highest top on the lowest chain of hops found that takes the guest from its lowest site to a site at least 10 Å away, and counts from the lowest site. The search, in r²SCAN, pulled the guest from the low sites in many directions, ran elastic bands between some of them, converged the saddles that mattered, and relaxed to both sides of each. The other methods were run only at the first site and r²SCAN's one or two highest tops, so they can miss their own highest. It's that atom's own barrier, with no field and no other defect. The charge is the whole cell's, and the barrier has no correction for its images. The film's strain energy is that of its atoms as they stand, with the guest taken away, over the untouched film. Its lasting change compares the last site with the first, each emptied and relaxed. Two of the film's atoms count as bonded up to 0.33 Å over their covalent radii's sum, unless both are Si, Ge, B or P and they share two or more N, O or C neighbours. A bond is listed as broken or made only if their distance also changes by over 0.5 Å, and a metal's contacts with metals, Si or Ge aren't listed.", "this_charge's_mean_energy_over_the_stablest_at_mid-gap_eV": {"r²SCAN": 0.0, "HSE06": 0.0}, "mean_barrier_eV": {"r²SCAN": 1.87, "r²SCAN+rVV10": 1.87, "PBEsol": 1.76, "HSE06": 1.84, "DD-PBE0": 1.84}, "methods_spread_percent_of_r²SCAN's": 6, "methods_agree_on_the_cells'_order": true, "rates": {"about": "log₁₀ of the rate a second of such a move, from each method's mean barrier, with an assumed prefactor of 10¹³ a second, no field, and the film and the charge unchanged. An error of 0.2 eV is 1.5 powers of ten at 400 °C.", "100 °C": {"r²SCAN": -12.3, "r²SCAN+rVV10": -12.3, "PBEsol": -10.8, "HSE06": -11.9, "DD-PBE0": -11.9, "r²SCAN's_slowest_and_fastest_cells": [-18.2, -6.4]}, "400 °C": {"r²SCAN": -1.0, "r²SCAN+rVV10": -1.0, "PBEsol": -0.2, "HSE06": -0.8, "DD-PBE0": -0.8, "r²SCAN's_slowest_and_fastest_cells": [-4.3, 2.2]}}, "by_cell": {"cell 1": {"search": "124 pulls and 6 bands met 55 sites and 9 converged saddles, in 4,581 force calls, of which the last 3,680 gained little or nothing.", "barrier_eV": {"r²SCAN": 2.31, "r²SCAN+rVV10": 2.33, "PBEsol": 2.25, "HSE06": 2.23, "DD-PBE0": 2.14, "RPA on r²SCAN's orbitals, at Γ only, with a screening cutoff of 400 eV": 2.29}, "r²SCAN": {"lowest_site": {"film's_bonds_changed": {"broken": {"Ca–O": 2, "Mg–O": 1}, "made": {"Ca–O": 2}}, "neighbours_Å": "O 2.31, O 2.31, O 2.36, O 2.63, O 2.87", "guest's_Bader_charge_e": 0.9, "cell's_moment_μB": 0, "film's_strain_energy_eV": 0.62, "atoms_within_3.6_Å_of_the_guest_xyz": "O 0.77 1.04 -1.91; O -0.08 -2.25 -0.52; O -1.13 1.12 1.74; O 1.40 -0.56 2.16; O -2.07 -0.14 -1.98; O 2.16 1.82 1.13; O -2.45 1.88 -0.22; O 2.18 -1.28 -1.82; Si 1.52 -0.12 -2.72; Ca 0.99 -2.77 1.35; Si -2.68 1.28 1.33; Mg -0.55 0.03 3.24; Si 2.05 0.87 2.51; Si -2.84 1.31 -1.69"}, "highest_top": {"distance_from_the_lowest_site_Å": 6.3, "film's_bonds_changed_since_then": {"broken": {"Ca–O": 2, "Mg–O": 1}, "made": {"Ca–O": 2}}, "neighbours_Å": "O 2.10, O 2.11, O 2.18, O 2.55, Mg 2.66, O 2.70, O 2.74", "guest's_Bader_charge_e": 0.86, "cell's_moment_μB": 0, "film's_strain_energy_eV": 1.55, "atoms_within_3.6_Å_of_the_guest_xyz": "O -0.54 0.29 2.01; O -0.30 -1.85 -0.97; O 1.32 1.71 -0.28; O -2.46 -0.65 0.02; Si 1.24 -1.79 -1.45; Mg -0.07 2.12 -1.61; O 1.32 -0.37 -2.33; O 2.15 -1.69 -0.17; Si -1.91 -1.87 -0.83; Ca -0.10 2.49 1.49; Si -0.04 -1.02 2.76; O -1.19 0.92 -2.56; O -0.29 -2.40 1.94; Mg 2.80 -1.17 1.54; O -1.08 3.29 -0.51; O 1.53 -0.85 3.12; Ca -2.83 -0.06 2.20"}, "hops": [{"top_eV": 2.31, "neighbours_at_the_top_Å": "O 2.10, O 2.11, O 2.18, O 2.55, Mg 2.66, O 2.70, O 2.74", "next_site_eV": 0.0, "neighbours_there_Å": "O 2.31, O 2.31, O 2.36, O 2.63, O 2.87", "guest_moves_Å": 11.1, "film's_largest_move_Å": 0.0, "lesser_sites_passed": 4}], "film's_bonds_changed_at_the_end": "none", "lasting_change_in_the_film_eV": 0.0}}, "cell 2": {"search": "138 pulls and 18 bands met 31 sites and 6 converged saddles, in 3,302 force calls, until nothing was left to try.", "barrier_eV": {"r²SCAN": 1.44, "r²SCAN+rVV10": 1.41, "PBEsol": 1.27, "HSE06": 1.46, "DD-PBE0": 1.54}, "r²SCAN": {"lowest_site": {"film's_bonds_changed": {"broken": {"Ca–O": 1, "Mg–O": 1, "Si–O": 1}, "made": {"Mg–O": 2}}, "neighbours_Å": "O 2.16, O 2.28, O 2.28, O 2.32, O 2.81, Ca 2.92", "guest's_Bader_charge_e": 0.88, "cell's_moment_μB": 0, "highest_filled_level": {"over_the_film's_valence_edge_eV": -0.36, "share_on_the_guest": 0.0}, "film's_strain_energy_eV": 0.87, "atoms_within_3.6_Å_of_the_guest_xyz": "O 0.22 0.32 2.13; O -0.60 -2.16 0.41; O -0.35 2.25 -0.18; O 1.02 0.62 -1.99; O 2.57 -0.99 -0.55; Si 2.50 0.38 -1.35; Ca -0.73 -0.53 -2.78; O -1.92 1.43 -2.06; Si 1.38 -0.67 2.77; O 2.71 1.64 -0.21; Si 0.09 1.94 2.52; Si -1.73 2.55 -0.87; O 1.44 -2.14 2.12; Si -1.18 -3.07 -0.76; Mg 1.28 3.20 -0.05; Mg 2.24 -2.61 0.36; O -3.44 -0.56 0.67"}, "highest_top": {"distance_from_the_lowest_site_Å": 2.6, "film's_bonds_changed_since_then": {"broken": {"Mg–O": 2}, "made": {"Ca–O": 2, "Mg–O": 1, "Si–O": 1}}, "neighbours_Å": "O 2.26, O 2.27, O 2.45, O 2.57, O 2.58, O 2.62, Si 2.69, Ca 2.79, O 2.85", "guest's_Bader_charge_e": 0.87, "cell's_moment_μB": 0, "film's_strain_energy_eV": 0.89, "atoms_within_3.6_Å_of_the_guest_xyz": "O -1.33 0.03 1.83; O 0.64 1.98 -0.90; O -0.65 -2.27 0.63; O -1.91 1.44 -0.96; O 1.35 -1.89 -1.10; O -0.09 0.37 -2.59; Si -1.88 -1.36 1.23; Si -0.67 1.71 -1.93; Si 0.98 -2.48 0.36; Ca 2.17 0.22 -1.74; O 1.72 -1.67 1.54; Mg -2.25 1.67 0.91; O -2.86 -0.98 -0.01; O -0.55 2.71 1.30; Si 0.75 3.09 0.31"}, "hops": [{"top_eV": 1.44, "neighbours_at_the_top_Å": "O 2.26, O 2.27, O 2.45, O 2.57, O 2.58, O 2.62, Si 2.69, Ca 2.79, O 2.85", "next_site_eV": 0.0, "neighbours_there_Å": "O 2.21, O 2.31, O 2.33, O 2.34, O 2.38", "guest_moves_Å": 5.5, "film's_largest_move_Å": 1.0, "lesser_sites_passed": 1}, {"top_eV": 0.99, "neighbours_at_the_top_Å": "O 2.17, O 2.19, O 2.21, O 2.26, O 2.51, Ca 2.71, Mg 2.79, O 2.89", "next_site_eV": 0.97, "neighbours_there_Å": "O 2.13, O 2.16, O 2.16, O 2.27, O 2.37, Mg 2.61, Ca 2.83, O 2.87", "guest_moves_Å": 4.8, "film's_largest_move_Å": 0.7, "lesser_sites_passed": 1}], "film's_bonds_changed_at_the_end": {"broken": {"Ca–O": 1, "Mg–O": 2}, "made": {"Ca–O": 2, "Mg–O": 2, "Si–O": 1}}, "lasting_change_in_the_film_eV": 0.0}}}, "run_times": ["further relaxations at one charge, in r²SCAN at the searches' cutoff, in our DFT code, 2 runs (111 atoms): 1,132 to 1,283 s each on 8 vCPUs (AMD EPYC, Intel Xeon).", "a stretch of the search for hops, in r²SCAN at the searches' cutoff, in our DFT code, 3 runs (111 atoms): 2,315 to 7,459 s each on 16 vCPUs (AMD EPYC 9755, Intel Xeon, Intel Xeon 6975P-C).", "bands that could complete a lower chain, in r²SCAN at the searches' cutoff, in our DFT code (111 atoms): 41 s on one H100.", "single points in r²SCAN, with the search for lower states, in our DFT code, 5 runs (110 to 111 atoms): 118 to 533 s each on 8 vCPUs (AMD EPYC, Intel Xeon).", "single points in r²SCAN, then r²SCAN+rVV10, then PBEsol, with the search for lower states, in our DFT code, 4 runs (111 atoms): 105 to 225 s each on 8 vCPUs (AMD EPYC, Intel Xeon).", "single points in HSE06, then DD-PBE0, with the search for lower states, in our DFT code, 2 runs (111 atoms): 15 s each on one H100.", "relaxations of the film with the guest taken out, in r²SCAN at the searches' cutoff, in our DFT code, 2 runs (110 atoms): 164 to 350 s each on 4 vCPUs (AMD EPYC, Intel Xeon).", "single point with r²SCAN, then the RPA, in our DFT code, 2 runs (111 atoms): 39 to 41 s each on one H100.", "single points in HSE06, then DD-PBE0, with the search for lower states, in our DFT code, 2 runs (111 atoms): 237 to 261 s each on 16 vCPUs (Intel Xeon)."]}